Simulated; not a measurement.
{"formula": "Sc8C3P2", "space_group": "C2/m", "property": "Bader charges", "method": {"name": "r²SCAN, with Bader's analysis of the density", "program": "our DFT code", "known_error": "In our tests on over 100 crystals, our DFT code's and VASP's mean charges of an element differed by 0.01 e in the median, and by about 0.3 e at most, in perchlorates, where our DFT code's match a calculation with all the electrons."}, "notes": ["Sites are numbered by element in the order of the structure's list, and are given only where an element's atoms differ by 0.05 e or more.", "A Bader charge is not an oxidation state: in a salt it's usually smaller, and in an alloy it also counts how the atoms share the space.", "Our own script averages the atoms' charges, and gives any maximum of the density on a bond between two like atoms of a non-metal or metalloid to those atoms.", "Electrons between the atoms, as in an electride, count as an atom's unless the density has a maximum there."], "caution": "The crystal's structure or ground state is in some doubt; see the notes after the results.", "structure": {"cell": {"a": 12.829, "b": 6.777, "c": 5.861, "beta": 108.3}, "sites": [["Sc", "4i", 0.0962, 0, 0.4034], ["Sc", "4i", 0.404, 0, 0.5996], ["Sc", "8j", 0.1047, 0.2359, 0.8968], ["C", "2a", 0, 0, 0], ["C", "4h", 0, 0.2566, 0.5], ["P", "4i", 0.2565, 0, 0.8231]], "relaxed_in": "r²SCAN", "starting_structure": "a calculated one from the Alexandria database"}, "values": {"mean_charges_e": {"Sc": 1.47, "C": -2.45, "P": -2.23}, "charges_of_unlike_sites_e": {"Sc1": 1.58, "Sc2": 1.24, "Sc3": 1.54, "C1": -2.49, "C2": -2.42}, "mean_basin_volumes_Å3": {"Sc": 13.4, "C": 20.6, "P": 36.7}}, "ground_state": {"method": "r²SCAN", "program": "our DFT code", "energy_above_hull_meV_per_atom": 106, "magnetic_order": "ferromagnetic", "kind_of_order_is_decided_in_this_method": false}, "notes_on_the_results": {"notes": ["The remaining notes are on the crystal's structure and ground state.", "The magnetic order is undecided, since a rougher run with opposed spins, which are slight within the atomic spheres, ended near or below parallel spins and wasn't followed up. DFT often gives a metal weak moments that the real one lacks, so this one's may not be real."]}, "run_times": {"this_property": ["Our DFT code, r²SCAN single point with Bader charges (13 atoms, 384 k-points, spin-polarised): 34 s on 16 vCPUs (AMD EPYC)."]}}